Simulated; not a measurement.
{"formula": "FeP4", "space_group": "P2_1/c", "property": "relaxed structure and ground state", "method": {"name": "optB88-vdW", "program": "VASP 6.6.1", "in_general": "The crystal is relaxed with density functional theory in VASP, a plane-wave PAW code, using optB88-vdW, a nonlocal van der Waals functional, with spin. DFT starts from a learned potential's guess (PET-MAD or PET-OMat) where that lies near the starting structure, and from the starting structure too where the guess goes far. A few collinear magnetic orders are tried wherever a moment survives, and the relaxation keeps the starting symmetry unless such an order lowers it. All this is at 0 K, for perfectly ordered crystals, without zero-point energy, spin–orbit coupling or a Hubbard U. VASP gives the energies, forces and stresses, and our own optimiser moves the atoms and the cell, with the stress corrected for the finite cutoff."}, "structure": {"cell": {"a": 4.65, "b": 13.766, "c": 7.052, "beta": 101.59}, "sites": [["Fe", "2a", 0, 0, 0], ["Fe", "4e", 0.1418, 0.1696, 0.3805], ["P", "4e", 0.0713, 0.7247, 0.8653], ["P", "4e", 0.1957, 0.5537, 0.2505], ["P", "4e", 0.2626, 0.6127, 0.6954], ["P", "4e", 0.3449, 0.1073, 0.1454], ["P", "4e", 0.3679, 0.0561, 0.5703], ["P", "4e", 0.4923, 0.2198, 0.9678]], "relaxed_in": "optB88-vdW", "starting_structure": "a calculated one from the Materials Project", "before_relaxation": {"space_group": "P2_1/c", "cell": {"a": 4.608, "b": 13.618, "c": 6.985, "beta": 101.53}, "sites": [["Fe", "2a", 0, 0, 0], ["Fe", "4e", 0.1422, 0.1695, 0.3813], ["P", "4e", 0.0733, 0.7249, 0.8643], ["P", "4e", 0.1967, 0.5535, 0.2505], ["P", "4e", 0.264, 0.613, 0.6954], ["P", "4e", 0.3458, 0.1073, 0.1465], ["P", "4e", 0.3687, 0.0559, 0.5707], ["P", "4e", 0.4926, 0.2193, 0.9687]]}}, "values": {"volume_Å3_per_atom": 14.74, "density_g_per_cm3": 4.05, "formation_energy_eV_per_atom": -0.388, "band_gap_eV": 0.89, "least_direct_gap_eV": 0.92, "magnetic_order": "none"}, "notes_on_the_results": {"notes": ["Relaxed FeP₄: space group P2_1/c, 30 atoms in the primitive cell, 14.74 Å³ per atom, 4.05 g/cm³", "Neighbours: Fe1 and Fe2 have 6 P at 2.19 to 2.34 Å [FeP₆ octahedron, angles 78 to 102°]. P1, P2 and P4 have 2 P at 2.19 to 2.26 Å and 2 Fe at 2.24 to 2.34 Å. P3, P5 and P6 have 3 P at 2.19 to 2.32 Å and 1 Fe at 2.19 to 2.26 Å. The shortest Fe–Fe distance is 3.52 Å.", "Formation energy: −0.388 eV per atom, from ferromagnetic bcc Fe (space group Im-3m) and black P (space group Cmce; measured enthalpies usually start from red P or else from white P, which lies higher).", "Magnetism: no moments survive from a start with parallel spins.", "Band gap (optB88-vdW): 0.89 eV, indirect, from a point near k = (0.19, 0, −0.41) to a point near k = (0.19, 0, −0.24). At their nearest, the two edges' k-points lie 0.15 Å⁻¹ apart. The least direct gap is 0.92 eV, at a point near k = (0.24, 0, −0.33). Here k is in the reciprocal axes of the conventional cell."]}, "run_times": {"this_calculation": ["The learned potential PET-OMat, first guess at the structure, which DFT may not use (30 atoms): 12 s on 4 vCPUs (AMD EPYC).", "VASP, optB88-vdW single point, 2 runs (30 atoms): 2.5 min (12 k-points, spin-polarised, light settings) and 3.8 min (56 k-points) on 32 vCPUs (AMD EPYC).", "The learned potential PET-OMat, finite-difference Hessian to precondition DFT's relaxation (30 atoms): 13 s on 4 vCPUs (AMD EPYC).", "VASP, optB88-vdW relaxation (30 atoms, 12 k-points, 5 steps): 5.0 min on 32 vCPUs (Intel Xeon).", "VASP, optB88-vdW single point with band energies (30 atoms, 56 k-points, bands at 155 k-points): 18 min on 32 vCPUs (AMD EPYC).", "Together these used 15 vCPU-hours."]}}